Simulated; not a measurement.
{"formula": "Ti6Ni5Zn", "space_group": "C2/m", "property": "relaxed structure and formation energy", "method": {"name": "r²SCAN", "program": "dft", "known_error": "On magnetic metals in our tests, it missed measured formation enthalpies by 0.08 eV per atom and volumes by 2% on average. Its competing phases and elements may have used any of our builds. Put on one zero, their energies agreed within 0.13 meV per atom in nine of ten, but about one magnetic run in fifty ended in another state."}, "notes": ["A learned potential took the relaxation's first steps, and DFT finished it. No distortion of lower symmetry was looked for, except any that an order of spins or orbitals brings, so the crystal may be unstable against one.", "The hull is built from a list of measured and predicted phases of these elements, in the same method. Most of those were relaxed by a learned potential and then loosely by DFT, which in a few left the potential's cell as it was.", "In our tests the cohesive energies of 22 transition metals missed by 0.4 eV per atom on average, and a compound carries its elements' errors in proportion.", "The states at the Fermi level are averaged over about 0.1 eV.", "A label such as Ti1 counts that element's sites, in the structure's order.", "The formation energy is relative to ω-Ti (lower in r²SCAN than its usual form), ferromagnetic fcc Ni and hcp Zn.", "Our list of phases has no other structure of this formula, so none was compared.", "r²SCAN can give a metal moments that are too large, or that the real one lacks, and can choose the wrong order."], "caution": "Some of these results are doubtful; see the notes after them.", "structure": {"cell": {"a": 13.246, "b": 5.945, "c": 4.398, "beta": 108.4}, "sites": [["Ti", "4g", 0, 0.2435, 0], ["Ti", "8j", 0.1751, 0.2469, 0.6399], ["Ni", "2c", 0, 0, 0.5], ["Ni", "4i", 0.1605, 0, 0.0829], ["Ni", "4i", 0.3449, 0, 0.9179], ["Zn", "2d", 0, 0.5, 0.5]], "relaxed_in": "r²SCAN", "before_relaxation": {"source": "a calculated one from the Alexandria database", "space_group": "Immm", "cell": {"a": 4.257, "b": 6.05, "c": 13.007}, "sites": [["Ti", "4g", 0, 0.2407, 0], ["Ti", "8l", 0, 0.2515, 0.3277], ["Ni", "2b", 0, 0.5, 0.5], ["Ni", "4i", 0, 0, 0.162], ["Ni", "4j", 0.5, 0, 0.351], ["Zn", "2c", 0.5, 0.5, 0]]}}, "values": {"formation_energy_eV_per_atom": -0.33, "energy_above_hull_meV_per_atom": 47, "cohesive_energy_eV_per_atom": 4.73, "band_gap_eV": 0.0, "states_at_fermi_level_per_eV_per_atom": 0.74, "unenhanced_sommerfeld_coefficient_mJ_per_K2_per_mol_of_atoms": 1.75, "density_g_per_cm3": 6.53, "volume_Å3_per_atom": 13.69, "magnetic_order": "ferromagnetic", "kind_of_order_is_decided_in_this_method": false, "net_moment_μB_per_formula_unit": 3.28, "dimensions_of_bonding": 3, "is_polar": false, "nearest_neighbours_Å": {"Ti–Ni": 2.49, "Ti–Zn": 2.67}, "neighbours": {"Ti1": "6 Ni (2 at 2.49, 2 at 2.50 and 2 at 2.63 Å), 2 Zn at 2.68 Å and 6 Ti at 2.90 to 3.20 Å", "Ti2": "7 Ni at 2.50 to 2.82 Å, 6 Ti at 2.64 to 3.20 Å and 1 Zn at 2.67 Å", "Ni1": "8 Ti (4 at 2.63 and 4 at 2.65 Å), 2 Ni at 2.77 Å and 2 Zn at 2.97 Å", "Ni2": "8 Ti (4 at 2.50, 2 at 2.61 and 2 at 2.81 Å) and 4 Ni (1 at 2.76, 1 at 2.77 and 2 at 2.97 Å)", "Ni3": "8 Ti at 2.49 to 2.82 Å, 2 Zn at 2.73 and 3.16 Å and 3 Ni (1 at 2.76 and 2 at 2.97 Å)", "Zn": "8 Ti (4 at 2.67 and 4 at 2.68 Å) and 6 Ni (2 at 2.73, 2 at 2.97 and 2 at 3.16 Å)"}, "lowest_mixture_of_other_formulas": [{"formula": "TiNi", "space_group": "Cmcm", "share_of_atoms": 0.754, "formation_energy_eV_per_atom": -0.4, "structure_is_from": "the Materials Project"}, {"formula": "Ti5Ni2Zn4", "space_group": "Pbam", "share_of_atoms": 0.193, "formation_energy_eV_per_atom": -0.33, "structure_is_from": "Alexandria"}, {"formula": "Ti8NiZn3", "space_group": "P4/mmm", "share_of_atoms": 0.053, "formation_energy_eV_per_atom": -0.208, "structure_is_by_analogy": true}], "energy_above_that_mixture_meV_per_atom": 47}, "notes_on_the_results": {"notes": ["The crystal's relaxation began in space group Immm with 12 atoms in the primitive cell, and didn't keep that symmetry.", "The magnetic order is undecided, since the lowest states are too close to rank with confidence."]}, "run_times": {"relaxation_and_ground_state": ["The learned potential PET-OMat, first guess at the structure, which DFT may not use (12 atoms): 8 s on 4 vCPUs (AMD EPYC).", "r²SCAN single point, 10 runs (12 atoms): from 18 s (192 k-points, light settings) to 91 s (192 k-points, spin-polarised, light settings) on 4 vCPUs (Intel Xeon), summing to 8.2 min.", "r²SCAN single point, 17 runs (spin-polarised): from 23 s (12 atoms, 192 k-points, light settings) to 1.7 min (24 atoms, 288 k-points) on 16 vCPUs (Intel Xeon), summing to 15 min.", "r²SCAN relaxation, 8 runs: from 28 s (12 atoms, 240 k-points, 6 steps) to 4.0 min (24 atoms, 135 k-points, spin-polarised, 9 steps) on 16 vCPUs (Intel Xeon), summing to 15 min.", "r²SCAN single point, 4 runs (spin-polarised, light settings): from 64 s (12 atoms, 240 k-points) to 6.5 min (24 atoms, 96 k-points) on 16 vCPUs, summing to 12 min.", "r²SCAN single point, with its SCF unconverged, 2 runs (12 atoms, spin-polarised, light settings): 6.2 min (240 k-points) and 7.2 min (192 k-points) on 4 vCPUs (Intel Xeon).", "r²SCAN single point with band energies (12 atoms, 540 k-points, bands at 374 k-points, spin-polarised): 1.8 min on 16 vCPUs (Intel Xeon).", "Together these used 13 vCPU-hours."]}}